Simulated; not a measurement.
{"formula": "LaCrO3", "space_group": "R-3c", "property": "lattice thermal conductivity", "of": {"temperature_K": 300}, "method": {"name": "the phonons' Boltzmann equation with three-phonon, four-phonon and isotope scattering but none by spins, and wave-like tunnelling between branches, on forces from r²SCAN+U", "program": "The DFT code, phono3py 4.13 and FourPhonon 1.3, with our own scripts for the force constants", "known_error": "In our test of r²SCAN near 300 K on 44 crystals that are bonded in three dimensions, it lay typically 13% above single crystals' measured values and 50% above polycrystals', and one in ten was off by a factor of 2. None of those was a metal or a magnet, or held hydrogen."}, "notes": ["The crystal is taken as perfectly ordered, and any mixing of its elements on one kind of site, as in a solid solution, would usually lower the conductivity, and greatly if their masses differ widely.", "The conductivity is a mean over directions, for the perfect lattice as it is at 0 K, whether or not that survives to this temperature.", "The force constants were fitted to the forces in 96 randomly displaced supercells, with Born charges found by perturbation theory with PBEsol+U, on the crystal as relaxed in that, with a U of 2.8 eV on Cr.", "The forces are those of the antiferromagnetic state that was calculated, at 0 K. Heat that the spins carry is left out, and so is their scattering of phonons. That scattering would lower the lattice's part, above all where the spins are disordered. In our test at 300 K, MnF₂, MnO and MnTe, and NiO and Fe₂O₃ with a U, came out at 0.7 to 1.4 times their measured conductivities, but Cr₂O₃ at 3.4 times.", "The strongest bonds set the cubic forces' share, which says little of a loosely held atom.", "The carriers' medians are weighted by the heat that each mode carries, and that of the free path needn't be the product of the other two. These medians follow whichever modes still carry the heat, so more scattering can raise them.", "Branches are counted from the lowest at each wavevector.", "The phonons' mesh has 1,215 wavevectors, and a listed mode's share of the heat is that of all its equivalent wavevectors together. The modes nearest Γ also stand for the longer waves that the mesh misses, so their shares, and those of the lowest frequencies, depend on the mesh. The four-phonon rates are sampled at random, so the lifetime and share of a mode that is scattered mostly that way can be far off.", "Tunnelling between branches is in the conductivity, and is left out of the shares of the heat and of the medians.", "The grains' walls are taken to scatter every phonon. The values by axis within one grain have the bulk crystal's tunnelling.", "The heat capacity and the diffusivity too are the vibrations' alone.", "Wavevectors q are in the reciprocal axes of the conventional cell.", "The remaining notes are on the crystal's structure and ground state.", "In our tests on oxides, the gap in r²SCAN with a U missed measured ones by 0.5 eV on average, and was about as often too wide as too narrow.", "r²SCAN+U can choose the wrong magnetic order, or give one to a crystal that really has none."], "values": {"conductivity_W_per_m_K": 3.8, "conductivity_by_axis_W_per_m_K": {"a": 3.3, "b": 3.3, "c": 4.8}, "isotopically_pure_conductivity_W_per_m_K": 3.8, "conductivity_in_100_nm_grains_W_per_m_K": 3.4, "conductivity_by_axis_within_one_100_nm_grain_W_per_m_K": {"a": 3.0, "b": 3.0, "c": 4.2}, "frequency_below_which_heat_is_carried_in_100_nm_grains_cm-1": {"50%": 148, "90%": 373}, "percent_of_heat_by_the_lowest_three_branches_in_100_nm_grains": 39, "lattice_thermal_diffusivity_mm2_per_s": 1.4, "isochoric_heat_capacity_MJ_per_m3_K": 2.77, "heat_carriers": {"median_free_path_nm": 3.7, "median_speed_km_per_s": 2.8, "median_lifetime_ps": 1.6, "percent_of_heat_capacity_that_carries_half_the_heat": 5.3}, "frequency_below_which_heat_is_carried_cm-1": {"50%": 115, "90%": 365}, "percent_of_heat_by_frequency_cm-1": {"0 to 50": 16, "50 to 100": 30, "100 to 150": 10, "150 to 200": 6, "200 to 250": 7, "250 to 300": 10, "300 to 350": 10, "350 to 400": 6, "400 to 450": 2, "over 450": 5}, "percent_of_heat_by_branch": {"1": 14, "2": 22, "3": 9, "4": 4, "5": 3, "6": 3, "7 to 30": 46}, "modes_that_carry_the_most_heat": [{"branch": 2, "at": "q = (0, 1/9, 1/5)", "equivalent_wavevectors": 6, "frequency_cm-1": 34, "speed_km_per_s": 3.6, "lifetime_ps": 25, "percent_of_heat": 2.7}, {"branch": 3, "at": "q = (1/9, 0, 1/5)", "equivalent_wavevectors": 6, "frequency_cm-1": 62, "speed_km_per_s": 6.2, "lifetime_ps": 7.5, "percent_of_heat": 2.4}, {"branch": 3, "at": "q = (0, 0, 1/5)", "equivalent_wavevectors": 2, "frequency_cm-1": 34, "speed_km_per_s": 6.6, "lifetime_ps": 17, "percent_of_heat": 1.6}, {"branch": 1, "at": "q = (1/9, 0, 0)", "equivalent_wavevectors": 6, "frequency_cm-1": 28, "speed_km_per_s": 3.7, "lifetime_ps": 10, "percent_of_heat": 1.4}, {"branch": 1, "at": "q = (0, 1/9, 1/5)", "equivalent_wavevectors": 6, "frequency_cm-1": 34, "speed_km_per_s": 3.4, "lifetime_ps": 13, "percent_of_heat": 1.3}, {"branch": 2, "at": "q = (1/9, 0, 0)", "equivalent_wavevectors": 6, "frequency_cm-1": 29, "speed_km_per_s": 3.8, "lifetime_ps": 7.2, "percent_of_heat": 1.1}, {"branch": 2, "at": "q = (0, 1/9, 2/5)", "equivalent_wavevectors": 6, "frequency_cm-1": 47, "speed_km_per_s": 3.5, "lifetime_ps": 14, "percent_of_heat": 1.1}, {"branch": 2, "at": "q = (1/9, 0, 1/5)", "equivalent_wavevectors": 6, "frequency_cm-1": 34, "speed_km_per_s": 3.5, "lifetime_ps": 10, "percent_of_heat": 1.1}], "heat_capacity_weighted_anharmonic_linewidth_percent_of_frequency": 2.7, "cubic_forces_at_classical_thermal_displacements_percent_of_harmonic": 14, "four_phonon_percent_of_heat_carrying_phonons_scattering": 17, "tunnelling_percent_of_conductivity": 10}, "measured": ["Measured on LaCrO3 (perovskite, Pnma): thermal conductivity 0.04 W/(cm K)."], "structure": {"cell": {"a": 5.534, "c": 13.298}, "sites": [["La", "6a", 0, 0, 0.25], ["Cr", "6b", 0, 0, 0], ["O", "18e", 0.438, 0, 0.25]], "relaxed_in": "r²SCAN+U (U = 1 eV on Cr)", "starting_structure": "a calculated one from the Materials Project"}, "ground_state": {"method": "r²SCAN+U", "program": "dft", "energy_above_hull_meV_per_atom": 0, "magnetic_order": "antiferromagnetic"}, "notes_on_the_results": {"notes": ["The conductivity would be 23% higher without four-phonon scattering, and 2% lower in the relaxation-time approximation.", "Our own correction for the longest sound waves, which phono3py's mesh samples poorly, gives 5% of the conductivity.", "Tunnelling isn't calculated again for the mean values without four-phonon scattering, with one isotope of each element and in grains, but is held at 0.37 W/(m K).", "By the fitted force constants, the lowest optical mode at Γ is 49 cm⁻¹, with 81% of its kinetic energy on O and 19% on La; and the lowest mode of the waves that double the cell, at q = (0, 1/2, 1), is 64 cm⁻¹, with 72% of its kinetic energy on La and 28% on O.", "A separate calculation of its harmonic spectrum, by frozen waves, found no imaginary mode at its own wavevectors."]}, "run_times": {"this_property": ["Drawing of randomly displaced supercells: 2 s on 4 vCPUs (AMD EPYC).", "r²SCAN+U single point, 84 runs (spin-polarised): from 10 s (40 atoms, 2×2×2 k-mesh) to 60 s (50 atoms, 2×2×2 k-mesh) on 16 vCPUs (AMD EPYC), summing to 28 min.", "r²SCAN+U single point, 16 runs (30 atoms, spin-polarised): from 25 s (9 k-points) to 35 s (12 k-points) on 4 vCPUs (AMD EPYC), summing to 8.3 min.", "PBEsol+U single point, 2 runs (10 atoms, spin-polarised): 7 s (80 k-points) and 12 s (7×7×7 k-mesh) on 4 vCPUs (AMD EPYC).", "PBEsol+U relaxation (10 atoms, 80 k-points, spin-polarised, 6 steps): 10 s on 4 vCPUs (AMD EPYC).", "PBEsol+U single point with band energies (10 atoms, 7×7×7 k-mesh, bands at 92 k-points, spin-polarised): 13 s on 16 vCPUs (AMD EPYC).", "PBEsol+U single point with band energies (10 atoms, 7×7×7 k-mesh, bands at 22 k-points, spin-polarised): 14 s on 4 vCPUs (AMD EPYC).", "PBEsol+U DFPT permittivity and Born charges with their ground state (10 atoms, 5×5×5 k-mesh, spin-polarised): 72 s on 16 vCPUs (AMD EPYC).", "phono3py and FourPhonon, phonon Boltzmann transport with three-phonon scattering and randomly sampled four-phonon processes, after a fit of force constants to given forces (10 atoms, 1,215 three-phonon q-points): 2.2 min on 16 vCPUs (Intel Xeon).", "Together these used 9.1 vCPU-hours."]}}